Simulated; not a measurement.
{"formula": "Y2Rh3ZnGa4", "space_group": "P-4m2", "property": "Bader charges", "method": {"name": "r²SCAN, with Bader's analysis of the density", "program": "our DFT code", "known_error": "In our tests on over 100 crystals, our DFT code's and VASP's mean charges of an element differed by 0.01 e in the median, and by about 0.3 e at most, in perchlorates, where our DFT code's match a calculation with all the electrons."}, "notes": ["Sites are numbered by element in the order of the structure's list, and are given only where an element's atoms differ by 0.05 e or more.", "A Bader charge is not an oxidation state: in a salt it's usually smaller, and in an alloy it also counts how the atoms share the space.", "Our own script averages the atoms' charges, and gives any maximum of the density on a bond between two like atoms of a non-metal or metalloid to those atoms.", "Electrons between the atoms, as in an electride, count as an atom's unless the density has a maximum there."], "structure": {"cell": {"a": 4.006, "c": 11.041}, "sites": [["Y", "2g", 0, 0.5, 0.2576], ["Rh", "1a", 0, 0, 0], ["Rh", "2g", 0, 0.5, 0.6374], ["Zn", "1b", 0.5, 0.5, 0], ["Ga", "1c", 0.5, 0.5, 0.5], ["Ga", "1d", 0, 0, 0.5], ["Ga", "2g", 0, 0.5, 0.8625]], "relaxed_in": "r²SCAN", "starting_structure": "a calculated one from the Alexandria database"}, "values": {"mean_charges_e": {"Y": 1.77, "Rh": -1.24, "Zn": 0.03, "Ga": 0.04}, "charges_of_unlike_sites_e": {"Rh1": -0.93, "Rh2": -1.39, "Ga1": 0.27, "Ga2": 0.27, "Ga3": -0.2}, "mean_basin_volumes_Å3": {"Y": 15.7, "Rh": 22.3, "Zn": 15.1, "Ga": 16.0}}, "ground_state": {"method": "r²SCAN", "program": "our DFT code", "energy_above_hull_meV_per_atom": 78, "magnetic_order": "none"}, "run_times": {"this_property": ["Our DFT code, r²SCAN single point with Bader charges (10 atoms, 486 k-points): 40 s on 4 vCPUs (AMD EPYC)."]}}